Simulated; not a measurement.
{"material": "amorphous SiO₂/largely crystalline HfO₂ with an oxide layer of 50% Cs and 50% Gd", "family": "dipole layers between amorphous silica and largely crystalline hafnia", "design": {"dopant": "Gd", "codopant": "Cs", "share": 50}, "added_cations_1e14_per_cm2": {"Cs": 3.63, "Gd": 3.63}, "method": "Learned potentials made this structure. NEP89 quenched the two films, and PET-MAD relaxed them, and then, with every mass set to 25 u, melted the middle of the stack at 5000 K, held it at 3200 K for 4.5 ps, cooled it to 1400 K in 9 ps and then to 100 K, and relaxed it. r²SCAN in VASP at 420 eV (PAW, Γ point, dipole correction) then relaxed it for up to 12 steps, towards 0.12 eV/Å. Atoms tagged 0 stayed where the potentials put them, and those tagged 2 moved as one body. A threshold shift is the vacuum step of a blank, which is the same stack with a layer of HfO₂, less this stack's. The learned potential is poor for open 4f shells, so it melted Y in place of Gd, and only the DFT relaxation tells the two apart. There Gd is trivalent, with its 4f electrons held in the core, so their levels are left out of the gap. Our DFT code has no PAW file of Eu, Gd or Yb with 4f in the core, so VASP calculated these cells. The undoped ones are our DFT code's.", "check_against_measurements": "This method missed its check: for six elements, differences between mean shifts were 0.32 V off, where 0.25 was allowed and predicting no change gives 0.44. That supports a large change's direction, and not its size. The other quantities are unchecked. No measured shift was compared for Cs. Measured with Gd alone, in other stacks: about −0.35 V from a cap of unknown dose, though +0.11 V without the gate's silicon overlayer (Caraveo-Frescas et al., Applied Physics Letters, 2012).", "limits": "There is no silicon channel, gate metal or fixed charge, and the layer was put at the interface by hand. The potentials have no explicit long-range electrostatics. PET-MAD's energies favour large dipoles more than r²SCAN's do, so it probably exaggerates differences between layers. The slab's free faces can set its gap. The melt's height is fixed by an assumed volume for each oxide, which the added thickness mostly repeats.", "note": "This is one small glass. Its step scatters from glass to glass by 0.6 to 1.2 V, depending on the layer, so only the mean of many is a prediction. A state's shares are of its weight inside VASP's PAW spheres, and another division would give other shares.", "zero_of_the_shifts": "The blank only adds HfO₂ to HfO₂, which should shift nothing, yet its vacuum step lies 0.26 ± 0.05 V from that of the stack with no layer, for an unknown cause. So the zero of these shifts is unsure by about that much, and those from the blank were mostly more negative than the measured ones.", "threshold_shift_of_all_cells_V": {"mean": -1.103, "standard_error": 0.09, "cells": 126, "mean_from_the_stack_with_no_layer": -0.842}, "r2SCAN": {"vacuum_step_hafnia_less_silica_eV": 1.855, "slab_gap_eV": 2.645, "highest_filled_state_shares": {"O": 0.9, "Si": 0.0, "Hf": 0.1, "Cs": 0.0, "Gd": 0.0}, "lowest_empty_state_shares": {"O": 0.58, "Si": 0.41, "Hf": 0.0, "Cs": 0.0, "Gd": 0.01}, "threshold_shift_V": -2.309, "largest_force_left_eV_per_angstrom": 0.286, "dopants": {"Cs": {"effective_coordination_number": 7.01, "oxygen_bond_angstrom": 3.193, "share_of_its_oxygens_on_Si": 0.44, "share_of_its_oxygens_on_Hf": 0.64}, "Gd": {"effective_coordination_number": 5.56, "oxygen_bond_angstrom": 2.277, "share_of_its_oxygens_on_Si": 0.25, "share_of_its_oxygens_on_Hf": 0.75}}, "Si_O_Si_bridges": 44, "oxygens_on_one_Si": 7, "O_O_bonds": 0}, "structure_from_the_learned_potentials": {"cell_angstrom": [10.5, 10.5, 30.0], "elements": "O O Si Si Si O O O Si O O Si O O Si O Si O Si Si O O O O O Si O Si O O O O Si O Si Si O O Si O O O O Si O O O O O O Si O O Si O O O O O O Si O Si O Si Si O O O Si Si O O O O O O O Hf O O Hf O Hf O Hf Hf O Hf O Hf Hf O O Hf O O O Hf O O O O O O Hf O O Hf O O Hf O O Hf O Hf O Hf O Hf Hf Hf O Hf O Hf O O O Hf O O O O O O O O O Hf O O Hf Cs Gd Gd O Cs Cs O O Cs Gd O O Gd O O O", "tags": "1110001110011001101110100001111000000010001001111010111100111110101110002211112111212211122112112221222112211121111121111221221112121211221111121111111111111111", "positions_angstrom": [[5.522, 9.306, 10.843], [9.314, 0.809, 10.649], [0.936, 6.408, 11.315], [5.177, 0.056, 6.874], [10.236, 8.836, 7.259], [8.065, 0.122, 8.573], [1.412, 5.276, 12.402], [2.015, 9.902, 10.196], [8.091, 1.898, 11.028], [1.141, 4.42, 7.653], [4.697, 5.555, 5.693], [0.831, 4.218, 13.675], [7.976, 2.193, 12.611], [2.021, 5.082, 5.288], [1.091, 3.98, 6.087], [1.384, 7.912, 11.813], [5.114, 9.048, 12.46], [6.965, 6.523, 6.836], [9.073, 10.022, 9.706], [4.786, 4.673, 9.499], [1.35, 6.214, 9.736], [5.476, 10.496, 8.436], [8.102, 6.819, 9.224], [4.266, 1.364, 6.474], [8.49, 2.088, 6.844], [3.159, 6.142, 5.819], [2.283, 10.496, 5.503], [5.595, 0.163, 10.012], [8.322, 3.354, 10.4], [2.149, 2.24, 10.329], [5.271, 5.9, 10.42], [9.384, 10.019, 6.463], [2.674, 8.983, 6.017], [4.204, 9.258, 6.594], [2.622, 1.268, 6.487], [8.585, 3.684, 6.5], [8.774, 4.814, 7.68], [2.877, 6.382, 7.406], [2.443, 0.813, 9.59], [6.706, 0.15, 6.267], [2.934, 7.616, 5.135], [1.292, 8.655, 6.848], [1.289, 0.121, 12.537], [8.154, 0.487, 6.994], [1.854, 2.555, 5.908], [8.563, 8.873, 10.752], [3.216, 4.607, 9.192], [5.954, 9.824, 13.505], [4.79, 3.382, 10.56], [9.471, 7.399, 7.067], [3.633, 2.387, 11.034], [7.084, 4.106, 5.909], [7.41, 6.683, 11.743], [2.002, 1.396, 13.33], [6.667, 1.192, 10.548], [5.04, 7.392, 12.613], [10.009, 3.853, 5.654], [5.543, 4.683, 8.056], [3.494, 9.379, 12.429], [9.795, 6.456, 11.285], [8.496, 7.265, 10.701], [6.064, 4.876, 12.826], [2.044, 9.394, 11.773], [2.164, 1.002, 8.046], [5.838, 6.173, 11.939], [2.068, 5.464, 8.469], [0.989, 2.648, 13.166], [4.074, 0.949, 10.2], [3.407, 2.0, 12.569], [8.352, 6.4, 7.699], [6.032, 5.204, 6.583], [10.206, 9.215, 8.84], [9.347, 3.377, 23.221], [1.841, 10.238, 22.602], [0.202, 5.229, 17.299], [7.731, 4.678, 17.672], [2.238, 3.571, 19.106], [5.061, 6.999, 19.211], [3.284, 8.638, 23.05], [2.244, 6.902, 19.001], [7.778, 4.471, 21.357], [6.452, 6.328, 17.869], [9.926, 8.722, 24.865], [6.015, 3.819, 21.859], [1.872, 1.643, 24.527], [3.053, 1.601, 22.864], [3.447, 1.814, 19.365], [4.977, 5.719, 21.836], [10.113, 9.103, 18.288], [4.101, 3.42, 23.016], [8.658, 1.459, 23.016], [0.518, 0.226, 20.986], [10.328, 0.52, 19.129], [6.782, 4.794, 23.761], [5.905, 10.495, 21.892], [7.662, 2.33, 19.377], [9.738, 7.072, 22.98], [7.184, 7.784, 24.792], [5.909, 6.658, 23.84], [0.271, 8.743, 20.268], [9.852, 10.213, 22.725], [1.477, 3.594, 22.727], [1.953, 8.689, 24.68], [6.762, 1.934, 22.233], [5.041, 1.439, 18.202], [0.598, 6.964, 24.44], [1.695, 6.853, 22.742], [1.951, 1.776, 20.994], [9.332, 5.365, 18.738], [2.331, 5.14, 21.083], [1.864, 5.069, 24.75], [2.437, 0.19, 16.71], [7.248, 1.768, 16.872], [0.893, 9.404, 16.801], [8.997, 1.654, 18.068], [7.562, 6.565, 19.545], [8.692, 5.281, 22.982], [10.27, 2.14, 16.541], [0.824, 3.547, 20.661], [5.104, 3.5, 19.982], [1.254, 7.004, 20.709], [2.995, 5.214, 23.041], [0.484, 3.426, 24.421], [9.934, 1.857, 21.399], [8.354, 8.581, 23.387], [9.868, 1.461, 24.709], [6.401, 7.642, 20.783], [10.333, 5.448, 20.591], [2.488, 0.093, 18.929], [7.351, 10.374, 23.385], [6.299, 3.049, 18.2], [9.888, 5.252, 24.762], [10.178, 3.323, 18.928], [5.368, 8.429, 22.603], [7.41, 6.899, 22.424], [2.944, 8.281, 21.139], [3.914, 6.805, 24.102], [4.28, 0.062, 23.288], [4.026, 9.546, 16.962], [7.605, 9.155, 21.312], [1.079, 3.478, 17.058], [4.368, 1.148, 21.07], [5.101, 4.806, 17.582], [0.66, 10.311, 24.315], [5.496, 2.257, 14.559], [3.582, 8.701, 19.091], [8.2, 4.351, 12.314], [2.639, 2.1, 17.198], [9.296, 6.999, 15.28], [3.499, 6.846, 15.344], [6.492, 7.939, 16.809], [2.414, 0.848, 14.756], [8.992, 0.286, 14.4], [6.248, 10.065, 17.606], [9.494, 7.28, 18.103], [9.78, 4.603, 13.724], [3.796, 5.233, 19.477], [5.603, 9.46, 19.852], [1.603, 4.301, 15.088], [8.482, 10.093, 17.683]]}, "structure_after_r2SCAN": {"cell_angstrom": [10.5, 10.5, 30.0], "elements": "O O Si Si Si O O O Si O O Si O O Si O Si O Si Si O O O O O Si O Si O O O O Si O Si Si O O Si O O O O Si O O O O O O Si O O Si O O O O O O Si O Si O Si Si O O O Si Si O O O O O O O Hf O O Hf O Hf O Hf Hf O Hf O Hf Hf O O Hf O O O Hf O O O O O O Hf O O Hf O O Hf O O Hf O Hf O Hf O Hf Hf Hf O Hf O Hf O O O Hf O O O O O O O O O Hf O O Hf Cs Gd Gd O Cs Cs O O Cs Gd O O Gd O O O", "tags": "1110001110011001101110100001111000000010001001111010111100111110101110002211112111212211122112112221222112211121111121111221221112121211221111121111111111111111", "positions_angstrom": [[5.437, 9.258, 10.784], [9.335, 0.835, 10.624], [0.901, 6.561, 11.246], [5.177, 0.056, 6.874], [10.236, 8.836, 7.259], [8.065, 0.122, 8.573], [1.442, 5.466, 12.3], [1.922, 10.032, 10.222], [8.092, 1.887, 11.055], [1.141, 4.42, 7.653], [4.697, 5.555, 5.693], [0.926, 4.517, 13.656], [8.033, 2.174, 12.638], [2.021, 5.082, 5.288], [1.091, 3.98, 6.087], [1.194, 8.101, 11.763], [5.034, 9.054, 12.411], [6.965, 6.523, 6.836], [9.076, 10.035, 9.711], [4.8, 4.713, 9.5], [1.356, 6.312, 9.672], [5.476, 10.496, 8.436], [8.05, 6.844, 9.198], [4.266, 1.364, 6.474], [8.49, 2.088, 6.844], [3.159, 6.142, 5.819], [2.283, 10.496, 5.503], [5.587, 0.144, 10.02], [8.259, 3.347, 10.412], [2.206, 2.346, 10.292], [5.245, 5.946, 10.421], [9.384, 10.019, 6.463], [2.674, 8.983, 6.017], [4.204, 9.258, 6.594], [2.622, 1.268, 6.487], [8.585, 3.684, 6.5], [8.774, 4.814, 7.68], [2.877, 6.382, 7.406], [2.436, 0.894, 9.602], [6.706, 0.15, 6.267], [2.934, 7.616, 5.135], [1.292, 8.655, 6.848], [1.358, 0.336, 12.597], [8.154, 0.487, 6.994], [1.854, 2.555, 5.908], [8.51, 8.9, 10.727], [3.222, 4.636, 9.205], [5.809, 9.938, 13.408], [4.875, 3.388, 10.475], [9.471, 7.399, 7.067], [3.7, 2.448, 10.994], [7.084, 4.106, 5.909], [7.375, 6.712, 11.724], [2.09, 1.647, 13.342], [6.681, 1.132, 10.587], [5.024, 7.41, 12.622], [10.009, 3.853, 5.654], [5.543, 4.683, 8.056], [3.411, 9.335, 12.382], [9.769, 6.503, 11.185], [8.444, 7.293, 10.682], [6.056, 4.869, 12.794], [1.955, 9.538, 11.8], [2.164, 1.002, 8.046], [5.815, 6.189, 11.954], [2.068, 5.464, 8.469], [1.118, 2.927, 13.197], [4.08, 0.971, 10.188], [3.494, 2.134, 12.531], [8.352, 6.4, 7.699], [6.032, 5.204, 6.583], [10.206, 9.215, 8.84], [9.718, 4.313, 23.186], [2.212, 11.173, 22.568], [0.656, 6.094, 17.27], [8.135, 5.629, 17.619], [2.612, 4.449, 19.069], [5.483, 7.977, 19.187], [3.654, 9.574, 23.016], [2.603, 7.812, 18.989], [8.142, 5.403, 21.338], [6.876, 7.299, 17.855], [10.296, 9.657, 24.831], [6.396, 4.744, 21.855], [2.243, 2.578, 24.493], [3.424, 2.537, 22.83], [3.868, 2.77, 19.392], [5.323, 6.629, 21.783], [10.377, 9.937, 18.357], [4.472, 4.355, 22.982], [9.029, 2.394, 22.982], [0.898, 1.153, 20.97], [10.66, 1.384, 19.146], [7.153, 5.73, 23.727], [6.275, 11.432, 21.897], [7.995, 3.285, 19.346], [10.109, 8.007, 22.945], [7.555, 8.72, 24.758], [6.28, 7.594, 23.806], [0.63, 9.624, 20.265], [10.223, 11.148, 22.691], [1.847, 4.529, 22.693], [2.324, 9.625, 24.646], [7.142, 2.865, 22.197], [5.385, 2.423, 18.143], [0.969, 7.9, 24.406], [2.066, 7.789, 22.708], [2.327, 2.719, 20.978], [9.731, 6.269, 18.679], [2.675, 6.056, 21.063], [2.235, 6.004, 24.716], [2.673, 1.06, 16.831], [7.642, 2.721, 16.848], [1.204, 10.198, 16.951], [9.344, 2.538, 18.118], [7.968, 7.501, 19.538], [9.062, 6.217, 22.947], [10.672, 2.86, 16.603], [1.203, 4.462, 20.652], [5.494, 4.403, 19.954], [1.623, 7.904, 20.708], [3.366, 6.15, 23.007], [0.854, 4.362, 24.387], [10.33, 2.794, 21.37], [8.725, 9.516, 23.353], [10.238, 2.397, 24.674], [6.806, 8.594, 20.764], [10.71, 6.367, 20.515], [2.835, 1.078, 18.971], [7.722, 11.31, 23.35], [6.672, 4.005, 18.135], [10.259, 6.188, 24.727], [10.542, 4.213, 18.887], [5.739, 9.365, 22.569], [7.772, 7.838, 22.395], [3.29, 9.2, 21.128], [4.284, 7.74, 24.068], [4.65, 0.998, 23.254], [4.313, 10.507, 16.966], [7.998, 10.099, 21.274], [1.419, 4.271, 17.103], [4.748, 2.108, 21.069], [5.516, 5.781, 17.576], [1.03, 11.247, 24.28], [5.576, 2.205, 14.622], [3.92, 9.624, 19.089], [8.23, 4.367, 12.383], [3.01, 2.994, 17.043], [9.838, 7.46, 15.159], [3.615, 7.667, 15.667], [6.834, 8.901, 16.805], [2.529, 1.21, 14.781], [9.382, 0.858, 14.782], [6.589, 11.005, 17.708], [9.77, 8.141, 17.931], [9.845, 4.8, 13.713], [4.221, 6.177, 19.513], [5.963, 10.434, 19.874], [1.737, 4.85, 14.996], [8.804, 11.003, 17.745]]}, "run_times": ["melt and quench of 2 cells with the learned potential PET-MAD, 64 runs (160 atoms): 2,176 to 5,678 s each on 4 vCPUs (AMD EPYC, Intel Xeon).", "r²SCAN relaxation in VASP, 126 runs (160 atoms): 1,190 to 7,216 s each on 16 vCPUs (AMD EPYC, Intel Xeon).", "HSE06 single point in VASP, 4 runs (160 atoms): 1,273 to 1,780 s each on 16 vCPUs (AMD EPYC, Intel Xeon)."]}